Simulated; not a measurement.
{"step": "Ga–H + H₂O → Ga–OH + H₂", "site": "a dangling bond on Ga, backed by two As and one O", "place": "0.5 Å into the In₀.₅Ga₀.₅As from interface 1, the upper cation-terminated (001) face of In₀.₅Ga₀.₅As under Al₂O₃", "stack": "Al₂O₃ on cation-terminated In₀.₅Ga₀.₅As(001)", "series": ["a molecule that takes the H off one passivated site (at H114, a dangling bond on Ga, backed by two As and one O) in a stack of Al₂O₃ on cation-terminated In₀.₅Ga₀.₅As(001), by the molecule", "the step X–H + H₂O → X–OH + H₂ (X is the site's own atom), at the dangling bonds in a stack of Al₂O₃ on cation-terminated In₀.₅Ga₀.₅As(001)"], "model": "The clean cell has 262 atoms and is 11.8 × 11.7 Å in the plane. It repeats 19 Å of In₀.₅Ga₀.₅As and 13 Å of amorphous Al₂O₃, with no vacuum. The cell is a periodic stack of 19 Å of In₀.₅Ga₀.₅As(001), at its own r²SCAN lattice in the plane, and 13 Å of amorphous Al₂O₃, of about 3.2 g/cm³. The alloy is ordered, with In and Ga in alternate planes that are normal to the interface. The channel's two faces have 19 In–O, 14 Ga–O and 2 Ga–H bonds. The film has just enough oxygen to close every shell. The learned potentials NEP89 and PET-MAD melted the film and cooled it over about 140 ps, with restraints that kept the faces' chosen bonds, the layers and a small dipole, and kept it from crystallising. It was chosen from several such quenches for a clean gap and a weak field in the channel, in r²SCAN. r²SCAN made and undid 12 defects in it, to let it settle, and relaxed its atoms and its period. A real interface has many local structures, and this is only one model. The disorder of so small a cell leaves a built-in field of about 0.5 V/nm in the film, in HSE06, which shifts its levels with depth.", "method": "Plane-wave PAW DFT in our DFT code, with waves that fade out about a cutoff of 510 eV and end at 561, the one k-point (¼, ¼, ¼) and 0.01 eV of Gaussian smearing. A model of springs sketched routes for this step, with its possible partners and the sides from which they meet. A learned potential followed those, and proposed 4 routes. The meta-GGA r²SCAN took a single point at each one's top, and relaxed the ends of each, with all atoms free in a fixed lattice. It ran a climbing-image nudged elastic band of five inner images on 3 of them, and the one with about the lowest top is given, with a preference for the named bonds and for low ends. The screened hybrid HSE06 then relaxed that route's ends and band again. The values in the double range-separated hybrid HISS are single points on HSE06's structures. The values in r²SCAN+rVV10 and the GGA RPBE are single points on r²SCAN's structures. The periodic images of each stage's fitted dipole are removed by this study's own model of layered dielectrics. Every functional's start, top and end were solved with a search for lower electronic states. This is one step at one site of one model, and another mechanism can be lower. The energies have no vibrations, tunnelling or temperature.", "known_errors": "Against 10 measured activation energies of H₂'s reaction with dangling bonds and of the H's loss, with zero-point terms, HSE06 was 0.35 eV off on average (16% of their size). That missed our marks, but beat predicting no change between like cases. The others' mean misses were: HISS 0.36 eV (17%), r²SCAN 0.39 eV (18%). At the Si and Ge of a channel, its barriers counted from H₂ in the gas were on average 0.33 eV too low (21%), and its energies to free an H atom 0.48 eV too high (18%). Some of the measured barriers count from H₂ dissolved in the oxide, which could move that first error by 0.1 eV (6%) either way. Those are all in Si, SiGe, SiC or SiO₂, and no other material's, passivant's or step's energy was checked. In 162 cases drawn at random, a wider search from another seed found a top over 0.1 eV lower in r²SCAN for 11, by up to 1.05 eV (65% of its barrier). In 124 cases, VASP's r²SCAN barrier on the same structures differed by 0.01 eV on average (0.9%).", "notes": ["In r²SCAN another route's end, with the products placed otherwise, lies 0.11 eV under this one's, so the barrier from there is that much higher."], "conventions": "The reaction energy is the end's less the start's. Each is this route's own local minimum, with the reactants or the products side by side, and their lowest form can lie well under it. Atoms keep their numbers in the clean stack, but for added ones and the site's own H, which follow those, and z runs across the layers. Each near atom is given in one periodic image, so a bond may cross the cell's edge. An IAO charge is an atom's charge in our DFT code's intrinsic atomic orbitals.", "bonds_in_HSE06": {"broken": ["Ga102–H263", "O264–H266"], "formed": ["Ga102–O264", "H263–H266"]}, "barrier_eV": {"HSE06": 1.19, "HISS": 1.22, "r²SCAN": 1.16, "r²SCAN+rVV10": 1.18, "RPBE": 1.08}, "reverse_barrier_eV": {"HSE06": 1.11, "HISS": 1.13, "r²SCAN": 1.17, "r²SCAN+rVV10": 1.18, "RPBE": 1.11}, "reaction_energy_eV": {"HSE06": 0.08, "HISS": 0.09, "r²SCAN": 0.0, "r²SCAN+rVV10": 0.0, "RPBE": -0.02}, "eV over the neutral passivated site alone and H₂O in the gas": {"start": {"HSE06": -0.14, "HISS": -0.19, "r²SCAN": -0.39, "r²SCAN+rVV10": -0.63, "RPBE": 0.22}, "top": {"HSE06": 1.04, "HISS": 1.03, "r²SCAN": 0.77, "r²SCAN+rVV10": 0.56, "RPBE": 1.31}, "end": {"HSE06": -0.07, "HISS": -0.1, "r²SCAN": -0.39, "r²SCAN+rVV10": -0.62, "RPBE": 0.2}}, "agreement_of_the_functionals": {"spread_of_the_barrier": "0.14 eV, or 12% of HSE06's barrier", "all_give_the_reaction_energy_one_sign": false}, "paths": {"HSE06": {"distance_along_it_angstrom": [0.0, 2.68, 4.68, 7.33, 9.89, 12.18, 13.53], "uncorrected_energy_eV": [0.0, 0.11, 0.12, 1.19, 0.49, 0.12, 0.08], "lengths_angstrom": {"Ga102–H263": [1.56, 1.57, 1.57, 2.07, 3.54, 4.13, 4.09], "Ga102–O264": [3.59, 3.49, 3.59, 2.63, 1.93, 1.83, 1.82], "H263–H266": [1.63, 1.39, 1.54, 0.78, 0.74, 0.74, 0.75], "O264–H266": [0.97, 0.99, 0.97, 1.79, 2.21, 2.72, 2.79]}}, "r²SCAN": {"distance_along_it_angstrom": [0.0, 1.98, 4.62, 7.07, 9.12, 11.27, 12.67], "uncorrected_energy_eV": [0.0, 0.11, 0.21, 1.16, 0.61, 0.12, 0.0], "lengths_angstrom": {"Ga102–H263": [1.56, 1.56, 1.56, 2.14, 3.23, 4.06, 4.12], "Ga102–O264": [3.59, 3.6, 3.48, 2.65, 1.97, 1.86, 1.83], "H263–H266": [1.64, 1.47, 1.49, 0.77, 0.74, 0.74, 0.75], "O264–H266": [0.97, 0.98, 0.98, 1.88, 2.13, 2.62, 2.79]}}}, "hydrogen's_vibrations_in_r²SCAN": {"moving_atoms_with_all_others_held": ["H263", "H266"], "harmonic_modes_per_cm": {"start": [453, 613, 698, 1184, 1899, 3457], "top": [130, 494, 532, 719, 988, 3850], "end": [186, 240, 377, 408, 500, 4355]}, "note": "The top's unstable mode needs atoms that are held here, so it isn't among these, and the top's zero-point term keeps a mode too many.", "zero_point_energy_to_add_eV": {"barrier": {"H": -0.099, "D": -0.07}, "reverse_barrier": {"H": 0.04, "D": 0.028}, "reaction_energy": {"H": -0.139, "D": -0.098}}}, "rates": {"about": "Estimates as (kT/h) exp(−barrier/kT), with any zero-point term above, and with no entropy or tunnelling. They are for atoms that already lie as at that end, so the supply of a reactant isn't in them. A barrier under 0.15 eV has none, nor has a path with no top between its ends, or an end that is held or that lies over a dip. The isotope ratio is from the harmonic partition functions of the modes above. An error of 0.1 eV is a factor of 18 at 125 °C, and of 6 at 400 °C.", "forward at 125 °C": {"log10_per_second": {"HSE06": -0.9, "HISS": -1.3, "r²SCAN": -0.5, "r²SCAN+rVV10": -0.8, "RPBE": 0.5}, "spread_in_decades": 1.8, "rate_over_that_with_D_for_every_moving_H": 1.7}, "forward at 400 °C": {"log10_per_second": {"HSE06": 5.0, "HISS": 4.8, "r²SCAN": 5.2, "r²SCAN+rVV10": 5.1, "RPBE": 5.8}, "spread_in_decades": 1.0, "rate_over_that_with_D_for_every_moving_H": 1.2}, "reverse at 125 °C": {"log10_per_second": {"HSE06": -1.6, "HISS": -1.9, "r²SCAN": -2.4, "r²SCAN+rVV10": -2.5, "RPBE": -1.6}, "spread_in_decades": 0.9, "rate_over_that_with_D_for_every_moving_H": 0.9}, "reverse at 400 °C": {"log10_per_second": {"HSE06": 4.5, "HISS": 4.4, "r²SCAN": 4.1, "r²SCAN+rVV10": 4.0, "RPBE": 4.5}, "spread_in_decades": 0.5, "rate_over_that_with_D_for_every_moving_H": 1.0}}, "electrons_in_HSE06": {"gap of In₀.₅Ga₀.₅As, eV": 0.52, "start": {"iao_charges": {"H263": -0.15, "O264": -0.73, "H265": 0.39, "H266": 0.38, "Ga102": 0.43}}, "top": {"iao_charges": {"H263": 0.01, "O264": -0.82, "H265": 0.34, "H266": 0.1, "Ga102": 0.61}}, "end": {"iao_charges": {"H263": 0.01, "O264": -0.78, "H265": 0.37, "H266": 0.02, "Ga102": 0.71}}}, "ends_in_HSE06": {"start": [{"atom": "H263", "bonds_angstrom": {"Ga102": 1.564}}, {"atom": "O264", "bonds_angstrom": {"H265": 0.963, "H266": 0.968}, "bond_angles_degrees": [104.9]}, {"atom": "H265", "bonds_angstrom": {"O264": 0.963}}, {"atom": "H266", "bonds_angstrom": {"O264": 0.968}}, {"atom": "Ga102", "bonds_angstrom": {"H263": 1.564, "O108": 1.902, "As94": 2.441, "As93": 2.578}, "bond_angles_degrees": [105.3, 106.5, 106.6, 109.2, 109.7, 119.2]}], "end": [{"atom": "H263", "bonds_angstrom": {"H266": 0.745}}, {"atom": "O264", "bonds_angstrom": {"H265": 0.958, "Ga102": 1.825}, "bond_angles_degrees": [110.3]}, {"atom": "H265", "bonds_angstrom": {"O264": 0.958}}, {"atom": "H266", "bonds_angstrom": {"H263": 0.745}}, {"atom": "Ga102", "bonds_angstrom": {"O264": 1.825, "O108": 1.909, "As94": 2.44, "As93": 2.567}, "bond_angles_degrees": [97.7, 106.8, 106.9, 110.1, 114.3, 120.1]}]}, "near_atoms_in_HSE06_angstrom": {"start": {"H266": [-0.27, 0.91, 0.35], "H263": [0.24, -0.57, -0.1], "O264": [-0.43, 1.87, 0.4], "Ga102": [-0.59, -1.38, -1.15], "H265": [-0.17, 2.11, 1.29], "O182": [-0.87, -0.98, 2.39], "O108": [-1.63, -2.63, -0.17], "O231": [2.02, -1.59, 1.75], "Al147": [0.85, -0.82, 2.87], "As93": [-1.78, 0.41, -2.58], "O111": [3.08, 0.54, 0.68], "Al241": [-1.43, -2.61, 1.65], "O155": [1.5, 0.82, 3.14], "As94": [0.93, -2.56, -2.64], "O115": [-3.45, 1.75, 0.71], "Al202": [2.86, 1.42, 2.17], "In103": [-2.89, 2.3, -1.22], "O184": [2.37, 2.88, 1.4], "O229": [-2.52, 1.36, 3.26], "O106": [-2.14, 4.13, -0.74], "Al170": [-3.26, 2.63, 2.27], "O136": [0.43, 3.27, 3.33], "Al181": [0.83, 1.95, 4.4], "O173": [-2.26, 4.13, 2.09], "Al207": [1.58, 4.26, 2.25], "Al177": [-2.24, 5.22, 0.66], "Al174": [-0.95, 4.47, 3.39]}, "top, those over 0.1 Å from the start": {"H266": [0.0, 0.0, 0.0], "H263": [-0.55, -0.32, 0.46], "O264": [1.13, 0.53, -1.27], "Ga102": [-0.72, -1.34, -1.33], "H265": [0.51, 1.13, -1.71], "O108": [-1.6, -2.53, -0.16], "As93": [-1.89, 0.5, -2.61], "O111": [3.21, 0.61, 0.73], "As94": [0.97, -2.6, -2.55], "O115": [-3.32, 1.72, 0.73], "In103": [-3.09, 2.39, -1.26], "O184": [2.4, 3.01, 1.61], "O106": [-2.07, 4.08, -0.67], "O136": [0.37, 3.36, 3.45], "Al207": [1.44, 4.36, 2.41], "Al174": [-1.04, 4.52, 3.49]}, "end, those over 0.1 Å from the start": {"H266": [-0.22, 2.22, 1.2], "H263": [-0.59, 2.41, 0.58], "O264": [0.37, -0.12, -0.21], "Ga102": [-0.63, -1.27, -1.2], "H265": [-0.2, 0.48, 0.29], "As93": [-1.9, 0.47, -2.59], "O111": [3.21, 0.55, 0.7], "O115": [-3.35, 1.72, 0.7], "In103": [-3.11, 2.37, -1.29]}}, "other_routes_in_r²SCAN": ["Its top lies 0.13 eV under the given one's, and in it O264–H266 doesn't change as named and H263–H266 doesn't change as named.", "Its top lies 0.03 eV over the given one's."], "run_times": ["r²SCAN relaxation in our DFT code (262 atoms): 176 s on 16 vCPUs (AMD EPYC).", "r²SCAN single point with a search for lower states in our DFT code, 4 runs (262 to 265 atoms): 114 to 183 s each on 32 vCPUs (AMD EPYC, Intel Xeon).", "sketches of the reaction's routes from a model of springs: 4 s on 2 vCPUs (AMD EPYC).", "searches for saddles and their ends with a learned potential, and not DFT (265 atoms): 77 s on one shared H100.", "r²SCAN single point in our DFT code, 4 runs (265 atoms): 87 to 162 s each on 16 vCPUs (AMD EPYC, Intel Xeon).", "r²SCAN relaxation of a reaction's end in our DFT code, 8 runs (265 atoms): 262 to 1,279 s each on 16 vCPUs (AMD EPYC, AMD EPYC 9755, Intel Xeon).", "r²SCAN elastic band in our DFT code, 3 runs (265 atoms): 1,623 to 1,984 s each on 32 vCPUs (AMD EPYC, Intel Xeon).", "HSE06 relaxation in our DFT code (262 atoms): 330 s on 32 vCPUs (AMD EPYC).", "HSE06 single point with a search for lower states in our DFT code (262 atoms): 55 s on one H200.", "HSE06 relaxation of a reaction's end in our DFT code, 2 runs (265 atoms): 379 to 399 s each on 32 vCPUs (AMD EPYC, Intel Xeon).", "HSE06 elastic band in our DFT code (265 atoms): 225 s on one H100.", "HSE06 single point with a search for lower states in our DFT code, 3 runs (265 atoms): 55 to 56 s each on one H100.", "HISS single point with a search for lower states in our DFT code, 4 runs (262 to 265 atoms): 68 to 82 s each on one H100.", "RPBE single point with a search for lower states in our DFT code, 4 runs (262 to 265 atoms): 92 to 190 s each on 32 vCPUs (AMD EPYC, Intel Xeon).", "r²SCAN+rVV10 single point with a search for lower states in our DFT code, 4 runs (262 to 265 atoms): 99 to 366 s each on 32 vCPUs (AMD EPYC, Intel Xeon).", "r²SCAN displacements of hydrogen in our DFT code, 3 runs (265 atoms): 723 to 1,106 s each on 16 vCPUs (Intel Xeon, Intel Xeon 6975P-C)."]}